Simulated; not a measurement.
{"formula": "La6CuGa", "space_group": "I4/mmm", "property": "plasma frequency and Fermi velocity", "method": {"name": "r²SCAN", "program": "The DFT code and BoltzTraP2 26.3.1", "known_error": "In our tests on 28 metals, its plasma frequencies missed the measured ones by 13% in the median and were mostly too high, most of all in the magnets Fe and FeSn, at 1.7 and 2.6 times the measured."}, "notes": ["BoltzTraP2 interpolated the bands from 3564 irreducible k-points. The sums over the Fermi surface are at 300 K, without spin–orbit coupling, averaged over magnetic domains. The plasma frequency is Drude's, unscreened. All electrons are taken to have one mean free path λ, which isn't calculated. Correlations that make electrons heavier are left out.", "These are the figures of the magnetic order that is given, and can change much with that order.", "The remaining notes are on the crystal's structure and ground state.", "r²SCAN can give a metal moments that are too large, or that the real one lacks, and can choose the wrong order."], "structure": {"cell": {"a": 5.406, "c": 17.332}, "sites": [["La", "4e", 0, 0, 0.2553], ["La", "8g", 0, 0.5, 0.0985], ["Cu", "2a", 0, 0, 0], ["Ga", "2b", 0, 0, 0.5]], "relaxed_in": "r²SCAN", "starting_structure": "a calculated one from the Alexandria database"}, "values": {"plasma_frequency_eV": 2.82, "rms_fermi_velocity_1e5_m_per_s": 3.05, "resistivity_times_mean_free_path_1e-16_ohm_m2": 20.4, "lowest_plasma_frequency_eV": 2.05, "highest_plasma_frequency_eV": 3.14, "resistivity_times_mean_free_path_along_best_axis_1e-16_ohm_m2": 17.2, "resistivity_times_mean_free_path_along_worst_axis_1e-16_ohm_m2": 32.8}, "ground_state": {"method": "r²SCAN", "program": "dft", "energy_above_hull_meV_per_atom": 49, "magnetic_order": "antiferromagnetic"}, "notes_on_the_results": {"notes": ["The plasma frequency is 3.14 eV in the ab plane and 2.05 along c, with a root mean square of 2.82. On their own k-mesh, these sums have 1.04 states per eV and atom at the Fermi level.", "The resistivity times λ is 17.2 × 10⁻¹⁶ Ω m² in the ab plane and 32.8 along c, with a harmonic mean of 20.4."]}, "run_times": {"this_property": ["r²SCAN single point with band energies, 19 runs (16 atoms, 200 k-points, spin-polarised): from 63 s (bands at 36 k-points) to 3.2 min (bands at 509 k-points) on 16 vCPUs (AMD EPYC), summing to 48 min.", "BoltzTraP2, band interpolation and Boltzmann transport, 5 runs (16 atoms): from 4 s (30 bands, 207 irreducible k-points) to 20 s (30 bands, 1,326 irreducible k-points) on 4 vCPUs (AMD EPYC), summing to 41 s.", "BoltzTraP2, band interpolation and Boltzmann transport (16 atoms, 30 bands, 3,564 irreducible k-points): 1.8 min on 32 vCPUs (AMD EPYC).", "Together these used 14 vCPU-hours."]}}